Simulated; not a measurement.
{"formula": "Cs3KAu4", "space_group": "Pmmm", "property": "Bader charges", "method": {"name": "r²SCAN, with Bader's analysis of the density", "program": "our DFT code", "known_error": "In our tests on over 100 crystals, our DFT code's and VASP's mean charges of an element differed by 0.01 e in the median, and by about 0.3 e at most, in perchlorates, where our DFT code's match a calculation with all the electrons."}, "notes": ["A Bader charge is not an oxidation state: in a salt it's usually smaller, and in an alloy it also counts how the atoms share the space.", "Our own script averages the atoms' charges, and gives any maximum of the density on a bond between two like atoms of a non-metal or metalloid to those atoms.", "The values leave out spin–orbit coupling.", "The remaining notes are on the crystal's structure and ground state.", "In an intermetallic compound, boride, carbide or silicide of a transition metal, the gap in r²SCAN can be too wide as well as too narrow."], "values": {"mean_charges_e": {"Cs": 0.76, "K": 0.81, "Au": -0.77}, "mean_basin_volumes_Å3": {"Cs": 35.2, "K": 22.3, "Au": 42.0}}, "structure": {"cell": {"a": 4.192, "b": 5.953, "c": 11.85}, "sites": [["Cs", "1a", 0, 0, 0], ["Cs", "2r", 0, 0.5, 0.2534], ["K", "1c", 0, 0, 0.5], ["Au", "1f", 0.5, 0.5, 0], ["Au", "1h", 0.5, 0.5, 0.5], ["Au", "2s", 0.5, 0, 0.2674]], "relaxed_in": "r²SCAN", "starting_structure": "a calculated one from the Alexandria database"}, "ground_state": {"method": "r²SCAN", "program": "our DFT code", "energy_above_hull_meV_per_atom": 26, "magnetic_order": "none"}, "run_times": {"this_property": ["Our DFT code, r²SCAN single point with Bader charges (8 atoms, 140 k-points): 27 s on 4 vCPUs (Intel Xeon)."]}}